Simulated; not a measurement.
{"formula": "Ba3Ta2S8", "space_group": "P2/m", "property": "large polarons", "method": {"name": "r²SCAN+rVV10, by Fröhlich's model and Feynman's solution of it, from the band masses, the Born charges and the vibrations at Γ, with the response to a field in r²SCAN", "program": "dft", "known_error": "In our tests on six simple semiconductors and halides, the electrons' coupling lay within 20% of the value that follows from measurements in five (listed by Devreese, arXiv:cond-mat/0004497) and was half of it in CuCl (whose measured phonon we took from memory), and holes, edges of d or f bands and compounds of Pb, Bi or Po weren't tested."}, "notes": ["Spin–orbit coupling is left out. Where an edge is made of the levels of Ta, other than s levels, it can change that carrier's mass severalfold, and the other values change with the mass.", "Masses are in electron masses, at the polar phonons' energy from each band edge, and α is the Fröhlich coupling. The model leaves out short-range forces, which can trap a carrier whatever its α.", "Here k is in the reciprocal vectors of the cell that is given."], "caution": "Some of these results are doubtful; see the notes after them.", "values": {"electron_frohlich_coupling": null, "electron_polaron_binding_meV": null, "electron_polaron_mass_m_e": null, "hole_frohlich_coupling": null, "hole_polaron_binding_meV": null, "hole_polaron_mass_m_e": null, "mean_longitudinal_polar_phonon_meV": null}, "structure": {"cell": {"a": 11.969, "b": 6.859, "c": 12.598, "beta": 108.95}, "sites": [["Ba", "1a", 0, 0, 0], ["Ba", "2m", 0.0949, 0, 0.365], ["Ba", "2m", 0.4555, 0, 0.3095], ["Ba", "2n", 0.2205, 0.5, 0.6564], ["Ba", "2n", 0.3171, 0.5, 0.0363], ["Ta", "1d", 0.5, 0, 0], ["Ta", "1h", 0.5, 0.5, 0.5], ["Ta", "2m", 0.2292, 0, 0.8276], ["Ta", "2n", 0.2329, 0.5, 0.3235], ["S", "2m", 0.1757, 0, 0.6315], ["S", "2m", 0.3208, 0, 0.0461], ["S", "2n", 0.0764, 0.5, 0.3952], ["S", "2n", 0.4441, 0.5, 0.2991], ["S", "4o", 0.1148, 0.257, 0.8465], ["S", "4o", 0.1871, 0.2479, 0.1977], ["S", "4o", 0.3469, 0.254, 0.4845], ["S", "4o", 0.4086, 0.2421, 0.8541]], "relaxed_in": "r²SCAN+rVV10", "starting_structure": "a measured one from the Crystallography Open Database"}, "ground_state": {"method": "r²SCAN+rVV10", "program": "dft", "energy_above_hull_meV_per_atom": 0, "magnetic_order": "none"}, "notes_on_the_results": {"notes": ["A vibration at Γ is imaginary, at 42i cm⁻¹, so the crystal would distort. That vibration's kinetic energy is 68% Ta, 21% S and 10% Ba.", "ε∞ is 7.02. What follows is for the undistorted crystal, and leaves out any vibration that stays imaginary with the long wave's own field. By the others, 1/ε∞ − 1/ε₀, as a mean over directions, is 0.106. The longitudinal polar modes that screen most lie between 5 and 49 meV. One mean stands for them only roughly. Of all this, only ε∞ counts as a value.", "Electrons, at Γ: the conductivity mass is 0.46, and α uses ⟨√m⟩² = 0.47. Summed over the polar modes, α is 2.20, and with a mean phonon of 20 meV the length √(ħ/2mω) is 20.3 Å. The polaron is bound by 44.2 meV, and its mass is 0.72. None of these numbers for the electrons counts as a value, since the crystal would distort.", "Holes, at the zone-boundary point k = (0.5, 0, −0.5): the conductivity mass is 0.86, and α uses ⟨√m⟩² = 0.93. Summed over the polar modes, α is 3.14, and with a mean phonon of 19 meV the length √(ħ/2mω) is 14.7 Å. The polaron is bound by 62.8 meV, and its mass is 1.8. By direction and band, the masses run from about 0.53 to 1.7 or more, so one mass stands for them only roughly. None of these numbers for the holes counts as a value, since the crystal would distort.", "With so narrow a calculated gap, ε∞ and a light band's mass can be far off, and the polarons' values with them.", "The remaining notes are on the crystal's structure and ground state.", "At its size, the gap in r²SCAN+rVV10 is typically 20 to 40% too narrow, by our tests, and can be under half the real one."]}, "run_times": {"this_property": ["r²SCAN+rVV10 finite-difference Γ-point phonons with their ground state (39 atoms, 32 k-points): 26 min on 16 vCPUs (Intel Xeon).", "r²SCAN DFPT permittivity and Born charges with their ground state (39 atoms, 32 k-points, further k-points of its own for the field's response): 4.2 min on 16 vCPUs (Intel Xeon).", "r²SCAN+rVV10 single point with band energies, 2 runs (39 atoms, 32 k-points, bands at 105 k-points): 76 s to 1.9 min each on 16 vCPUs (Intel Xeon).", "Together these used 8.8 vCPU-hours."]}}